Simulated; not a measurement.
{"formula": "SrRhPdGa2", "space_group": "I-4m2", "property": "electric field gradients and quadrupole couplings", "method": {"name": "r²SCAN", "program": "our DFT code", "known_error": "In our tests on 74 crystals, 83 quadrupole couplings of various elements lay typically 10% from the measured ones, and within 25% four times in five, though small ones can be far off."}, "notes": ["The gradients are for atoms at rest. Vzz is the tensor's principal value of largest size. A coupling is the size of eQVzz/h, for the isotope's tabulated quadrupole moment Q (Stone, IAEA, INDC(NDS)-0833, 2021).", "The gradient at Pd is what is left of large parts that cancel. In our repeats of gradients over 0.3 × 10²¹ V/m² that passed our other checks, our DFT code's and VASP's sizes differed by over a quarter at 3 of 36 sites of Pd and 12 of 55 of Pt."], "caution": "Some of these results are doubtful; see the notes after them.", "structure": {"cell": {"a": 4.252, "c": 10.811}, "sites": [["Sr", "2a", 0, 0, 0], ["Rh", "2c", 0, 0.5, 0.25], ["Pd", "2d", 0, 0.5, 0.75], ["Ga", "4e", 0, 0, 0.3689]], "relaxed_in": "r²SCAN", "starting_structure": "a calculated one from the Alexandria database"}, "values": {"sites": {"Sr": {"Vzz_1e21_V_per_m2": -6.49, "asymmetry": 0.0, "isotope": "87Sr", "quadrupole_coupling_size_MHz": 47.9, "highest_NQR_line_MHz": 7.98}, "Rh": {"Vzz_1e21_V_per_m2": 0.25, "asymmetry": 0.0}, "Pd": {"Vzz_1e21_V_per_m2": 3.08, "asymmetry": 0.0, "isotope": "105Pd", "quadrupole_coupling_size_MHz": 49.2, "highest_NQR_line_MHz": 14.8}, "Ga": {"Vzz_1e21_V_per_m2": -2.27, "asymmetry": 0.18, "Vzz_axis": "at right angles to c", "isotope": "69Ga", "quadrupole_coupling_size_MHz": 9.38, "highest_NQR_line_MHz": 4.71}}}, "ground_state": {"method": "r²SCAN", "program": "our DFT code", "energy_above_hull_meV_per_atom": 20, "magnetic_order": "none"}, "notes_on_the_results": {"notes": ["By Löwdin's projections, Ga's p orbital along the axis of Vzz holds 0.73 electrons, and the two across it 0.74 each on average. These counts move charge from anions to cations, so they compare only between sites with like neighbours, and to about 0.03 electron. In our tests an imbalance of under 0.2 electron followed the gradient poorly.", "At Sr, Rh and Pd, a coarser mesh of k-points may change the gradient by up to a quarter, or by 0.04 × 10²¹ V/m² where it is small."]}, "run_times": {"this_property": ["Our DFT code, r²SCAN single point with electric field gradients, 2 runs (5 atoms): 31 s (1,944 k-points) and 56 s (4,000 k-points) on 4 vCPUs (AMD EPYC).", "Our DFT code, r²SCAN single point (5 atoms, 864 k-points): 17 s on 4 vCPUs (AMD EPYC).", "Together these used 6.9 vCPU-minutes."]}}